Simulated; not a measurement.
{"formula": "Ag2Al2TeS3", "space_group": "C2", "property": "point defect", "of": {"defect": "Mg on Al's site"}, "method": {"name": "r²SCAN supercell at one k-point, searched from several starting structures in PBEsol, corrected for its size, and set against HSE06's band edges", "program": "VASP 6.6.1, with our DFT code for the band edges and the permittivity, and pydefect 0.10.1 for the correction", "known_error": "Twenty-four acceptors' levels were 0.26 eV from measured ones on average, and mostly too deep, and localised holes were up to 0.8 eV too deep; formation energies were 0.5 eV off for Schottky and Frenkel pairs, nearly all in halides, and a like calculation of neutral oxygen vacancies was 0.8 eV off."}, "notes": ["Charges from +1 to −1 were calculated, in a supercell of 48 atoms whose images lie 10.7 Å apart. There, at one mean-value k-point, away from Γ, VASP relaxed ten defect structures with PBEsol, and then, with r²SCAN, the best at each charge that the defect held. A relaxation stops, often at its first step in the second functional, once it is predicted to gain under 4 meV more in the first or 8 meV in the second, and that gain is counted. One that runs out of steps may have up to 50 meV left. The size correction (after Kumagai and Oba) uses a static permittivity of 8.0 to 8.7 by axis.", "The remaining notes are on the crystal's structure and ground state.", "r²SCAN puts Cu's and Ag's filled d levels too high, so such a compound's gap is typically 0.6 to 1.1 eV too narrow, and can close."], "caution": "Some of these results are doubtful; see the notes after them.", "values": {"host_band_gap_eV": 2.6, "stable_charges": [0, -1], "further_charges_may_be_stable": true, "transition_levels": [{"charges": "0/-1", "above_valence_band_eV": 0.65, "below_conduction_band_eV": 1.95, "kind": "hole localised at the defect"}], "formation_energy_with_fermi_level_at_valence_band_top_eV": {"0": 1.51, "-1": 2.16}, "formation_energy_with_fermi_level_in_mid_gap_eV": 0.86, "growth_for_these_energies": {"favours_the_defect": "most", "chemical_potentials_from_elements_at_0_K_eV": {"Mg": -2.81, "Al": -1.95}, "in_equilibrium_with": ["the phases into which the crystal would decompose, in its place", "elemental Te", "solid Ag₂Te from our own calculations", "solid Al₂S₃ from the Materials Project", "solid AgAlS₂ from the Materials Project", "solid MgAl₂S₄ from the Materials Project"]}, "unpaired_electrons": {"0": 1, "-1": 0}}, "structure": {"cell": {"a": 12.043, "b": 5.796, "c": 6.028, "beta": 117.45}, "sites": [["Ag", "4c", 0.1412, 0, 0.8708], ["Al", "4c", 0.1313, 0.544, 0.3967], ["Te", "2a", 0, 0.3008, 0], ["S", "2b", 0, 0.7446, 0.5], ["S", "4c", 0.2496, 0.2874, 0.6989]], "relaxed_in": "r²SCAN", "starting_structure": "a calculated one from the Open Quantum Materials Database"}, "ground_state": {"method": "r²SCAN", "program": "our DFT code", "energy_above_hull_meV_per_atom": 49, "magnetic_order": "none"}, "notes_on_the_results": {"notes": ["Aligned by the mean electrostatic potential, HSE06's valence-band top lies 0.45 eV below r²SCAN's, and its conduction-band bottom 0.09 eV above r²SCAN's, whose gap is 2.06 eV with the supercell's settings. These values leave out spin–orbit coupling, which narrows the ground state's gap by 0.05 eV. Unless it is said below, a deep level stays put while those edges move, so its depth changes by that edge's shift.", "At the level (0/−1) the hole is localised on and around one Te (one with 2 Ag, 1 Al and 1 Mg neighbours). Its energy is taken from the orbital that it empties, in the distorted cell with that orbital filled, since r²SCAN would spread it out, and moves with the valence-band top from r²SCAN to HSE06. In our tests holes that spread this far over their neighbours came out 0.2 to 0.3 eV too deep in a cell of the usual size. It isn't known whether the defect can turn positive, since no starting structure put a second hole into the first one's distortion.", "At a charge of −1, it has 3 S at 2.41 Å and 1 Te at 2.73 Å, where Al had 3 S at 2.27 Å and 1 Te at 2.59 Å. At a charge of 0 the defect has the localised hole. 29% of its orbital is on one Te, with 30% in all on two Ag and 9% on one S nearby. The Te's bond to Al, of 2.55 Å, lengthens by 0.06 Å, its bond to Mg, of 2.73 Å, lengthens by 0.07 Å, and its 2 bonds to Ag, of 2.75 Å, lengthen by 0.02 Å.", "These energies put the crystal 49 meV per atom above its competing phases of other formulas, so it is taken as level with them, which narrows the chemical potentials' range or fixes them.", "The following capture's numbers are only for information, and aren't settled, since the carrier is loosely trapped, and in GaN such a one's emission came out 0.8 eV too low. At a charge of 0 the defect can capture an electron from the conduction-band bottom, which frees 1.95 eV. The atoms then move, by 2.6 amu^½ Å in mass-weighted distance, and give 0.19 eV to phonons, so the emission peaks at 1.76 eV. Of that relaxation, 0.08 eV is the correction for the cell's size, mostly for the ions' polarisation beyond it. The motion and its forces are only those within the cell. By the forces that set off that motion, the phonons' mean energy is 36 meV, and so the Huang–Rhys factor is 5.4. That makes the band 0.20 eV wide at half its height in the cold, and 0.25 eV at 300 K. The two states' parabolas cross 4.0 eV up, which is the classical barrier to capture without light. Any error in HSE06's gap passes into these energies.", "With the Fermi level at the valence-band top, the formation energy is 2.99 eV at a charge of +1. By these runs that charge is never stable, and in a larger cell the defect may not keep it.", "With the Fermi level less than 0.44 eV below the conduction-band bottom its energy is below zero, so it would form until it had pushed the Fermi level back.", "Only the nearest neighbours are listed, so longer bonds may be left out. HSE06 often makes so wide a gap too narrow, by a few tenths of an eV or, in the widest, by over 2 eV, so levels may lie further from one edge or both than is given, and one just inside the true gap may be missed. The edges' error also passes into the formation energies of charged states, and of those with a shallow or localised carrier."]}, "run_times": {"this_property": ["Our DFT code, r²SCAN single point (8 atoms, 60 k-points): 9 s on 4 vCPUs (AMD EPYC).", "Our DFT code, HSE06 single point with band energies (8 atoms, 60 k-points, bands at 3 k-points): 64 s on 16 vCPUs (AMD EPYC).", "Our DFT code, r²SCAN single point with band energies (8 atoms, 5×5×5 k-mesh, bands at 4 k-points): 18 s on 4 vCPUs (AMD EPYC).", "Our DFT code, r²SCAN DFPT Γ-point phonons, permittivity and Born charges with their ground state (8 atoms, 96 k-points, further k-points of its own for the field's response): 30 s on 16 vCPUs (AMD EPYC).", "pydefect, finite-size charge corrections, 13 runs: 2 to 4 s each on 4 vCPUs (AMD EPYC), summing to 32 s.", "Its runs, timed or not, include those on the perfect crystal, and any on an element, but not those behind its hull of competing phases."]}}